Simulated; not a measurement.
{"formula": "Ag5CuF8", "space_group": "I-4", "property": "phonon spectrum", "method": {"name": "harmonic phonons by finite displacements in r²SCAN", "program": "The DFT code for the forces and phonopy 4.13 for the dynamical matrices, with our own scripts for the force constants, their interpolation and the sums", "known_error": "In our tests of r²SCAN on magnetic insulators, mostly with a U, the highest optical frequency at Γ, without any longitudinal shift, was typically 1% from the measured one and at worst 35% (17 crystals), and the entropy, which lacks the spins' part, up to 22% too low (4). Those tests had phonopy's usual interpolation, and not this one, which hasn't been tested against measurement. It's least sure for the softest sound waves, which it can make too stiff or too soft, and so for the displacements, above all in layers, chains or molecules."}, "notes": ["The force constants are from frozen waves at 4 distinct wavevectors, on a superlattice that is at least 12 Å across.", "The LO–TO splitting is from Born charges and ε∞ found by perturbation theory with PBEsol+U, on the crystal as relaxed in PBEsol+U, with a U of 5 eV on Ag and 7 eV on Cu, so the longitudinal modes and the highest frequency are less sure than the rest.", "The optical frequencies at Γ are without the shift of the longitudinal modes.", "The sums over the modes are given whether or not the crystal survives to each temperature, and leave out anharmonicity, thermal expansion and the spins' part.", "An instability between the calculated wavevectors could be missed, as could a weak one to a uniform strain.", "The Debye temperature is that of a Debye spectrum with the same mean frequency, and can lie far from the usual one, which rests on the sound waves.", "Wavevectors q are in the reciprocal axes of the conventional cell.", "The remaining notes are on the crystal's structure and ground state.", "r²SCAN can choose the wrong magnetic order, or give one to a crystal that really has none."], "caution": "The crystal's structure or ground state is in some doubt; see the notes after the results.", "structure": {"cell": {"a": 6.758, "c": 8.011}, "sites": [["Ag", "2a", 0, 0, 0], ["Ag", "8g", 0.0813, 0.2405, 0.6203], ["Cu", "2c", 0, 0.5, 0.25], ["F", "8g", 0.0495, 0.2252, 0.283], ["F", "8g", 0.0668, 0.3061, 0.9489]], "relaxed_in": "r²SCAN", "starting_structure": "a calculated one from the Alexandria database"}, "values": {"has_imaginary_modes": false, "highest_frequency_cm-1": 467, "optical_frequencies_at_gamma_cm-1": [45, 47, 47, 58, 58, 60, 60, 63, 85, 87, 87, 89, 95, 118, 118, 129, 141, 153, 153, 175, 175, 181, 184, 200, 211, 218, 218, 231, 285, 285, 290, 320, 330, 330, 349, 349, 431, 431, 438], "highest_longitudinal_frequency_at_gamma_cm-1": 467, "frequencies_at_zone_boundary_cm-1": {"q = (1/2, 1/2, 0)": [23, 28, 37, 38, 46, 53, 64, 69, 70, 71, 79, 81, 83, 91, 92, 99, 122, 124, 127, 136, 145, 150, 174, 183, 187, 195, 203, 204, 217, 236, 245, 272, 275, 294, 300, 302, 304, 375, 385, 432, 444, 453], "q = (0, 0, 1)": [23, 23, 32, 42, 42, 56, 61, 61, 66, 74, 88, 88, 91, 94, 100, 109, 116, 117, 117, 131, 131, 131, 172, 176, 201, 201, 211, 211, 221, 231, 244, 281, 283, 283, 326, 333, 343, 351, 351, 431, 431, 438], "q = (1/2, 0, 1/2)": [36, 42, 44, 47, 49, 50, 53, 58, 61, 65, 77, 85, 88, 90, 98, 104, 115, 118, 125, 135, 142, 151, 172, 184, 188, 189, 203, 216, 224, 230, 242, 281, 285, 288, 294, 320, 326, 354, 381, 431, 435, 449]}, "dispersion_cm-1": {"(ζ, 0, 0)": {"ζ = 0": [0, 0, 0, 45, 47, 47, 58, 60, 60, 63, 63, 85, 87, 89, 89, 95, 118, 120, 129, 141, 153, 155, 175, 181, 181, 184, 200, 211, 218, 227, 231, 285, 290, 296, 320, 330, 330, 349, 370, 431, 438, 467], "ζ = 1/2*": [22, 36, 40, 46, 47, 49, 54, 62, 64, 68, 73, 76, 85, 90, 94, 101, 115, 124, 126, 139, 145, 151, 172, 181, 187, 193, 198, 214, 227, 232, 240, 280, 286, 290, 292, 322, 327, 354, 382, 431, 435, 454], "ζ = 1": [23, 23, 32, 42, 42, 56, 61, 61, 66, 74, 88, 88, 91, 94, 100, 109, 116, 117, 117, 131, 131, 131, 172, 176, 201, 201, 211, 211, 221, 231, 244, 281, 283, 283, 326, 333, 343, 351, 351, 431, 431, 438]}, "(ζ, ζ, 0)": {"ζ = 0": [0, 0, 0, 45, 47, 47, 58, 60, 60, 63, 63, 85, 87, 89, 89, 95, 118, 120, 129, 141, 153, 155, 175, 181, 181, 184, 200, 211, 218, 227, 231, 285, 290, 296, 320, 330, 330, 349, 370, 431, 438, 467], "ζ = 1/4*": [17, 28, 38, 43, 46, 54, 57, 62, 66, 69, 70, 72, 84, 88, 90, 102, 114, 127, 130, 140, 145, 152, 177, 179, 184, 189, 203, 211, 219, 226, 237, 280, 283, 293, 304, 316, 319, 365, 378, 436, 438, 458], "ζ = 1/2": [23, 28, 37, 38, 46, 53, 64, 69, 70, 71, 79, 81, 83, 91, 92, 99, 122, 124, 127, 136, 145, 150, 174, 183, 187, 195, 203, 204, 217, 236, 245, 272, 275, 294, 300, 302, 304, 375, 385, 432, 444, 453]}, "(0, 0, ζ)": {"ζ = 0": [0, 0, 0, 47, 47, 49, 58, 58, 60, 63, 69, 85, 87, 87, 89, 118, 118, 129, 137, 153, 153, 175, 175, 181, 184, 192, 211, 215, 218, 218, 250, 285, 285, 290, 329, 330, 337, 349, 349, 431, 431, 438], "ζ = 1/2*": [20, 20, 38, 52, 52, 52, 62, 63, 63, 67, 79, 79, 79, 85, 99, 116, 116, 116, 124, 139, 139, 160, 179, 180, 191, 191, 210, 215, 215, 228, 251, 283, 283, 288, 326, 331, 338, 349, 349, 430, 430, 437], "ζ = 1": [23, 23, 32, 42, 42, 56, 61, 61, 66, 74, 88, 88, 91, 94, 100, 109, 116, 117, 117, 131, 131, 131, 172, 176, 201, 201, 211, 211, 221, 231, 244, 281, 283, 283, 326, 333, 343, 351, 351, 431, 431, 438]}}, "density_of_states": {"bin_width_cm-1": 25, "percent_of_modes": [1, 10, 13, 11, 7, 7, 2, 9, 6, 5, 0, 8, 4, 1, 3, 2, 0, 6, 1]}, "mean_frequency_cm-1": 179, "mean_frequency_by_element_cm-1": {"Ag": 91, "Cu": 195, "F": 232}, "debye_temperature_of_the_mean_frequency_K": 343, "widest_gap_cm-1": 45, "branch_groups": [{"branches": 31, "range_cm-1": [0, 251], "kinetic_energy_percent": {"Ag": 47, "F": 47}}, {"branches": 6, "range_cm-1": [272, 343], "kinetic_energy_percent": {"F": 93}}, {"branches": 2, "range_cm-1": [349, 385], "kinetic_energy_percent": {"F": 84, "Ag": 16}}, {"branches": 3, "range_cm-1": [430, 467], "kinetic_energy_percent": {"F": 77, "Cu": 23}}], "zero_point_energy_meV_per_atom": 33.3, "vibrational_free_energy_meV_per_atom": {"50 K": 32, "100 K": 27, "200 K": 5, "298 K": -28, "600 K": -170, "1000 K": -417}, "vibrational_entropy_J_per_K_mol_atoms": {"50 K": 6.2, "100 K": 14.6, "200 K": 27.4, "298 K": 36.2, "600 K": 52.8, "1000 K": 65.4}, "isochoric_heat_capacity_J_per_K_mol_atoms": {"50 K": 8.9, "100 K": 15.4, "200 K": 21.1, "298 K": 23.0, "600 K": 24.4, "1000 K": 24.7}, "isochoric_specific_heat_at_298_K_J_per_g_K": 0.426, "mean_on_site_force_constant_N_per_m": {"Ag": 82, "Cu": 223, "F": 74}, "rms_displacement_along_one_axis_at_298_K_Å": {"Ag": 0.153, "Cu": 0.129, "F": 0.164}, "rms_displacement_along_one_axis_at_0_K_Å": {"Ag": 0.05, "Cu": 0.049, "F": 0.074}, "rms_displacement_by_axis_at_298_K_Å": {"Ag": {"c": 0.179, "perpendicular to c": 0.138}, "Cu": {"c": 0.157, "perpendicular to c": 0.113}, "F": {"c": 0.205, "perpendicular to c": 0.139}}}, "ground_state": {"method": "r²SCAN", "program": "dft", "energy_above_hull_meV_per_atom": 23, "magnetic_order": "ferromagnetic", "kind_of_order_is_decided_in_this_method": false}, "notes_on_the_results": {"notes": ["For the interpolation, each force constant, apart from the dipoles' part, which is summed by Ewald's method, is shared among its pair's periodic images, with weights that fall as the seventh power of their distance, and the shares are then adjusted to meet Born and Huang's conditions of rotational invariance and zero stress. That leaves the modes at the superlattice's own wavevectors as they were calculated.", "The zone's boundary is listed only where a wave doubles the cell. The softest mode there has 72% of its kinetic energy on Ag and 24% on F. F moves furthest.", "The forces are those of its calculated ferromagnetic order at 0 K.", "The dispersion's lines are in the reciprocal axes of the conventional cell, and run from Γ up to the wave that doubles the primitive cell. A point with * is interpolated, which is least sure for the lowest branches, and can make a real mode imaginary, or an imaginary one real. At ζ = 0 the longitudinal modes have their shift for that direction.", "The remaining notes are on the crystal's structure and ground state.", "The magnetic order is undecided, since the lowest states are too close to rank with confidence.", "The gap depends on the order: in r²SCAN and on the same k-points, another state, with opposed spins and no net moment, has a gap that is 0.12 eV wider.", "Without a U, the gap in r²SCAN of a compound with moments on an open d shell can be several times too narrow."]}, "run_times": {"this_property": ["r²SCAN single point, 97 runs (spin-polarised): from 25 s (14 atoms, 360 k-points) to 2.5 min (28 atoms, 180 k-points) on 16 vCPUs, summing to 2.9 h.", "PBEsol+U single point, 5 runs (14 atoms, spin-polarised): from 6 s (3×3×3 k-mesh, light settings) to 28 s (192 k-points) on 4 vCPUs (AMD EPYC), summing to 72 s.", "PBEsol+U search for the lowest filling of the orbitals, 2 runs (14 atoms, 16 k-points, spin-polarised, light settings): 6 to 15 s each on 4 vCPUs (AMD EPYC).", "PBEsol+U relaxation (14 atoms, 108 k-points, spin-polarised, 8 steps): 11 s on 16 vCPUs (AMD EPYC).", "PBEsol+U single point with band energies (14 atoms, 192 k-points, bands at 55 k-points, spin-polarised): 19 s on 16 vCPUs (AMD EPYC).", "PBEsol+U single point with band energies, 2 runs (14 atoms, 192 k-points, spin-polarised): 26 s (bands at 15 k-points) and 30 s (bands at 21 k-points) on 4 vCPUs (AMD EPYC).", "PBEsol+U DFPT permittivity and Born charges with their ground state (14 atoms, 5×5×5 k-mesh, further k-points of its own for the field's response, spin-polarised): 47 s on 16 vCPUs (Intel Xeon).", "phonopy, phonon spectrum and thermal properties from given force constants (14 atoms): 8 s on 4 vCPUs (AMD EPYC).", "phonopy, phonon spectrum and thermal properties from given force constants (14 atoms): 42 s on 1 vCPU (Intel Xeon).", "phonopy, phonon density of states from given force constants (14 atoms): 20 s on 1 vCPU (Intel Xeon).", "phonopy, phonon dispersion from given force constants (14 atoms): 1 s on 1 vCPU (Intel Xeon).", "Together these used 46 vCPU-hours."]}}